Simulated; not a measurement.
{"step": "Ru(CH2CHCH2)2(cod)* → Ru(CH2CHCH2)(cod)* + CH2CHCH2*", "covered_by": "O*, 12 in the cell, or 7.5 a nm²", "abbreviations": {"cod": "1,5-cyclooctadiene, C8H12"}, "face": "Ru(0001)", "about": "Part of a network of reactions for the thermal atomic layer deposition of Ru on itself. The slab was cut from the crystal at rev-vdW-DF2's lattice (a = 2.711, c = 4.276 Å), and is 6.4 Å thick, with its lowest 50% of atoms held. In rev-vdW-DF2's tests of this slab with Cl, CO and an adatom, a finer k-mesh than the energies' moved an energy of adsorption by up to 0.01 eV (0.5%), a wider cell (where the site was the same) by 0.01 eV (0.6%), and more held layers by 0.07 eV (3.3%), where the percentages are of those energies' mean size.", "method": "Plane-wave PAW DFT in our DFT code. rev-vdW-DF2 made the structures and vibrations, from starts that learned potentials proposed, and r²SCAN+rVV10, optB88-vdW and RPBE are single points on those structures. optB88-vdW is close kin to rev-vdW-DF2, so their agreement shows little. RPBE has no dispersion, so it binds large fragments too weakly, to the slab and to each other. A star marks what is adsorbed. Energies are electronic, with no zero-point energy unless they say so. PET-MAD ran with D3 dispersion. The slab is Ru100, with its lowest 50 atoms held, in a cell of 1.59 nm² by 27.5 Å, with a dipole correction. Its k-mesh is 2×2 shifted for structures and 3×3 shifted for energies, which are extrapolated from a Gaussian smearing of 0.2 eV. Each energy had a search for lower electronic states. rev-vdW-DF2's also tested for a magnet, and the other methods have spin only where it found one. In a bond or a structure the slab's atoms are marked (s) and the layer's (l), and z is from the slab's highest atom under the layer alone. Atoms count as bonded within 1.22 times the sum of their covalent radii plus 0.1 Å, and hollows of different stacking aren't told apart. Wavenumbers are with the slab held still, so by the reduced mass the stretch of a bond to one of its atoms is too low, by up to about half where that atom is much the lighter. The layer is held still too, so the stretch of a heavy atom's bond to one of its light atoms can be several times too low. The layer's copies are spectators, and whatever the equation names is added to them. Every structure has that same count, which stay whole on the slab but are arranged anew, and its energy is taken against the layer alone, as its own search arranged it, which needn't be the lowest way. What is added can squeeze the spectators into the rest of a small cell, which can cost more than on a wide face at this coverage. Only a metal atom that is added, bare or in a complex, may bond to spectators, and not if one of its ligands is their like. Any other bond to one counts as another species, and so as another step. Whether such a layer would form, or last at a process's temperature, isn't tested here. Each reactant and product is at its lowest found, in a cell of its own with the whole layer. But Ru(CH2CHCH2)2(cod)* was sought by landing the free molecule, so a lower form may lie behind a barrier. A path may pass through such a form, and the values still count from the given one.", "the_layer_alone_in_rev-vdW-DF2": {"copies_by_their_bonds": {"O to 3 Ru": 12}}, "search": "The learned potential PET-MAD began 32 scans, tried tops in 80 further arrangements of the spectators, and refined the lowest. DFT tried 3 of its lowest paths, and a lower one may exist. Moves between sites, of the spectators too, are taken to be faster than the step.", "known_errors": ["Against 15 barriers of small molecules on Ru, Rh, Ir and NiAl, derived from measurements (three are those of functionals that match molecular beams, one of them RPBE), the mean absolute error was 0.41 eV (46% of the mean size) in rev-vdW-DF2, 0.50 (55%) in r²SCAN+rVV10, 0.35 (39%) in optB88-vdW and 0.16 (18%) in RPBE. On average rev-vdW-DF2 put the 7 from the gas 0.56 eV (77%) too low, the 5 splittings on the surface 0.29 eV (31%) too low and the 3 recombinations 0.28 eV (22%) too high. In rev-vdW-DF2, 29 differences between them of over 0.2 eV (0.87 on average) were 58% off, and 86% had the right sign. So rev-vdW-DF2 missed our pass mark (0.2 eV and 25%, with differences under 50% off and 85% right in sign). RPBE met it. Trends between faces are barely tested. No measured case had a halogen, a precursor or a large ligand, or was on Mo or a silicide.", "In all 26 whole reactions that were checked against tabulated enthalpies (of metal halides, carbonyls and RuO₄), all four methods put the way from the gaseous precursor to the film too far uphill, by a mean 1.6 to 1.9 eV a molecule (47% to 57% of the mean size). Their spread doesn't show this error, and how it's shared among the steps is unknown.", "That check is of clean faces. Among spectators only two values were checked, water's binding among O on Ru and CO's barrier to burning among O on Rh (with 0.44 of a layer, against the measured 0.5), and the mean absolute error was 0.18 eV (20% of the mean size) in rev-vdW-DF2, 0.33 (37%) in r²SCAN+rVV10, 0.18 (21%) in optB88-vdW and 0.27 (30%) in RPBE. These are too few for a pass.", "A lower arrangement may exist. A fragment that is no step's reactant has seldom had such a start.", "Of 161 random states and tops on covered faces, a search twice as long from another seed found one lower by over 0.1 eV for 29 (18%), by 1.12 eV at most, and only a higher one for 25. It found one for 1 of the 2 that had none.", "In 14 random cases with no spin in the narrower cells, VASP's r²SCAN+rVV10 gave the saddles' heights over their two ends within 0.008 eV of this program's on average (1.0% of their mean size), and 0.04 eV at worst."], "outcome": "The top is a saddle that was converged on DFT's forces, with a negative curvature along its mode. DFT relaxations from its two sides gave the structures before and after it. Those could stop at 0.05 eV/Å, so either may be a shelf and no true minimum. The saddle's mode hardly changes the reacting Ru–C distance, so it's mainly another motion, such as a turn, a slide or an approach to the slab.", "top_above_the_reactants_eV": {"covered": {"rev-vdW-DF2": 1.29, "r²SCAN+rVV10": 1.41, "optB88-vdW": 1.14, "RPBE": 0.99, "range": "0.42 eV, 35% of their mean size (0.27 eV without RPBE)"}}, "top_above_the_free_molecule_eV": {"covered": {"rev-vdW-DF2": -0.21, "r²SCAN+rVV10": -0.49, "optB88-vdW": -0.52, "RPBE": 1.29, "range": "1.81 eV, 288% of their mean size (0.31 eV without RPBE)", "signs": "differ, but only by RPBE's"}}, "rates": {"about": "By transition-state theory, at kT/h over the highest in free energy of the top and the two sides, with no tunnelling, diffusion or count of equivalent paths. Where two fragments meet, a constant is per site, and is to be multiplied by both coverages. The adsorbate's atoms vibrate harmonically on a rigid slab, with imaginary modes and those under 50 cm⁻¹ raised to that, which understates the entropy of what is loosely bound. They leave out the layer's own vibrations and the entropy of its arrangements. The products apart have no energy here, so no rise to them is counted.", "°C": [200, 300, 400], "forward": {"rev-vdW-DF2_zero_point_change_to_the_top_eV": -0.05, "rev-vdW-DF2_prefactor_over_the_top_at_300_°C_per_s": "1.3e+13", "log10_rate_constant_per_s": {"rev-vdW-DF2": [-0.1, 2.3, 3.9], "r²SCAN+rVV10": [-1.4, 1.2, 3.0], "optB88-vdW": [1.5, 3.6, 5.0], "RPBE": [3.1, 4.9, 6.2], "range": [4.5, 3.7, 3.2], "range_without_RPBE": [2.9, 2.4, 2.0]}}, "from_the_gas": {"about": "Of an ideal gas that is trapped at every collision, and then either leaves or takes this step, on 15 sites a nm². It assumes a free way to where the path begins, which may be a ready hole in the layer, so the real chance may be orders of magnitude lower.", "collisions_per_site_and_s_at_10_Pa": [4700.0, 4300.0, 4000.0], "log10_chance_per_collision_if_the_way_in_is_free": {"rev-vdW-DF2": [-2.1, -2.4, -2.5], "r²SCAN+rVV10": [-0.1, -0.3, -0.6], "optB88-vdW": [0.0, -0.2, -0.4], "RPBE": [-18.1, -15.6, -13.7], "range": [18.1, 15.4, 13.3], "range_without_RPBE": [2.1, 2.2, 2.1]}}}, "in_rev-vdW-DF2": {"apart": {"Ru(CH2CHCH2)2(cod)*": "C to 1 Ru (×2)"}, "along_the_path": {"before": {"eV_against_the_top_on_the_structures_mesh": -1.2, "parting_Ru1–C15_Å": 2.43, "bonded": "C to 1 Ru"}, "top": {"eV_against_the_top_on_the_structures_mesh": 0.0, "parting_Ru1–C15_Å": 2.6, "bonded": "C to 1 Ru"}, "after": {"eV_against_the_top_on_the_structures_mesh": -0.52, "parting_Ru1–C15_Å": 2.95, "bonded": "C to 1 Ru"}}, "at_the_top": {"bonds_to_the_slab_Å": {"C15–Ru(s)": [2.21]}, "own_bonds_Å": {"Ru1–C2": 2.12, "Ru1–C5": 2.18, "C2–C5": 1.44, "Ru1–C7": 2.31, "C5–C7": 1.39, "C10–C13": 1.35, "C13–C15": 1.47, "Ru1–C18": 2.16, "Ru1–C20": 2.13, "C18–C20": 1.42, "C20–C22": 1.51, "C22–C25": 1.54, "Ru1–C28": 2.23, "C25–C28": 1.52, "Ru1–C30": 2.2, "C28–C30": 1.41, "C30–C32": 1.51, "C18–C35": 1.52, "C32–C35": 1.53}, "bader_charge_e": 0.53, "bader_charges_e": {"Ru1": 0.74, "C2": -0.1, "C5": -0.07, "C7": -0.11, "C10": -0.04, "C13": -0.06, "C15": -0.25, "C18": -0.08, "C20": -0.08, "C22": 0.04, "C25": 0.05, "C28": -0.13, "C30": -0.09, "C32": 0.06, "C35": 0.06}, "work_function_eV": {"the_layer_alone": 6.06, "with_it": 4.19}, "wavenumbers_cm-1": "93i 31 39 46 59 70 96 102 131 140 167 169 182 199 221 249 268 277 288 317 327 351 383 393 423 429 438 480 497 546 564 634 673 677 743 762 779 784 790 818 824 853 871 883 887 904 910 934 949 958 961 964 977 982 986 993 999 1008 1014 1062 1083 1146 1157 1162 1168 1173 1207 1219 1231 1237 1277 1285 1291 1321 1323 1332 1357 1359 1393 1403 1404 1425 1436 1445 1449 1464 1478 1507 1568 2779 2887 2909 2954 2959 2963 2987 2993 3001 3015 3019 3022 3027 3031 3036 3037 3045 3075 3080 3095 3128 3136", "to_the_nearest_spectators_Å": ["H8–O(l) 2.11", "H24–O(l) 2.37", "H17–O(l) 2.50"], "structure_Å": "Ru1 0.00 0.00 4.30; C2 0.15 1.65 5.63; H3 -0.39 1.50 6.56; H4 1.18 2.00 5.75; C5 -0.57 2.09 4.46; H6 -0.10 2.75 3.71; C7 -1.77 1.47 4.15; H8 -2.22 1.61 3.17; H9 -2.44 1.12 4.94; C10 3.31 1.35 3.44; H11 3.78 0.37 3.44; H12 3.88 2.18 3.87; C13 2.11 1.55 2.85; H14 1.72 2.58 2.83; C15 1.35 0.52 2.13; H16 0.24 0.58 2.22; H17 1.76 -0.48 2.25; C18 -1.17 -0.86 5.90; H19 -1.82 -0.10 6.33; C20 -1.58 -1.40 4.64; H21 -2.50 -1.01 4.20; C22 -1.17 -2.75 4.11; H23 -1.84 -3.52 4.54; H24 -1.35 -2.76 3.03; C25 0.31 -3.10 4.37; H26 0.44 -3.63 5.32; H27 0.64 -3.79 3.58; C28 1.21 -1.87 4.32; H29 1.90 -1.85 3.48; C30 1.54 -1.09 5.44; H31 2.43 -0.46 5.34; C32 1.11 -1.35 6.86; H33 1.71 -2.17 7.29; H34 1.34 -0.45 7.46; C35 -0.39 -1.65 6.95; H36 -0.59 -2.72 6.83; H37 -0.77 -1.38 7.95; Ru(s) 1.38 0.70 -0.07; O(l) -2.75 1.35 1.14; O(l) 0.00 -3.29 1.15; O(l) 3.98 -0.96 1.21"}}, "notes": ["The clean face's top is no saddle.", "In RPBE the reactant lies above the free molecule at this structure, so barriers and rates from that state mean little there."], "doubts": ["The barrier to getting through the layer from the gas has no estimate here, and may be what limits this step.", "Some of these results are doubtful; see the notes after them."], "notes_on_the_results": {"doubts": ["On PET-MAD 13 of 112 starts of Ru(CH2CHCH2)2(cod)* on the clean face broke up, so it may split as it lands. Its state is only the lowest that stayed whole."]}, "run_times": ["a search for a fragment's layers with the learned potential PET-MAD (137 atoms): 3,325 s on 16 vCPUs (AMD EPYC).", "anneals by molecular dynamics, and relaxations with a learned potential, and not DFT (112 atoms): 113 s on one shared H100.", "relaxations with a learned potential, and not DFT (112 atoms): 1 s on one shared H100.", "rev-vdW-DF2 relaxation of a slab in our DFT code, 4 runs (112 atoms): 83 to 99 s each on 16 vCPUs (AMD EPYC).", "rev-vdW-DF2 single point on a slab in our DFT code, with a search for lower electronic states, 3 runs (112 atoms): 66 to 700 s each on 16 vCPUs (AMD EPYC).", "a search for a fragment's poses with the learned potential PET-MAD (137 atoms): 1,658 s on 16 vCPUs (Intel Xeon).", "a search for a step's saddles with the learned potential PET-MAD, 2 runs (137 to 149 atoms): 3,021 to 3,121 s each on 16 vCPUs (AMD EPYC, Intel Xeon).", "a search for a fragment's poses among spectators with the learned potential PET-MAD (149 atoms): 546 s on 16 vCPUs (Intel Xeon).", "rev-vdW-DF2 search for a saddle and its ends in our DFT code, with the learned potential PET-MAD choosing the steps (149 atoms): 4,996 s on 16 vCPUs (Intel Xeon).", "r²SCAN+rVV10 single point on a slab in our DFT code, with a search for lower electronic states, 2 runs (112 to 149 atoms): 411 to 1,447 s each on 16 vCPUs (AMD EPYC, Intel Xeon).", "optB88-vdW single point on a slab in our DFT code, with a search for lower electronic states, 2 runs (112 to 149 atoms): 93 to 249 s each on 16 vCPUs (AMD EPYC, Intel Xeon).", "RPBE single point on a slab in our DFT code, with a search for lower electronic states, 2 runs (112 to 149 atoms): 111 to 141 s each on 16 vCPUs (AMD EPYC).", "a run of our DFT code that needed more memory (149 atoms): 498 s on 16 vCPUs (AMD EPYC).", "rev-vdW-DF2 single point on a slab in our DFT code, with a search for lower electronic states (149 atoms): 827 s on 32 vCPUs (Intel Xeon).", "rev-vdW-DF2 force constants of an adsorbate by finite differences in our DFT code, 7 runs (149 atoms): 1,198 to 4,699 s each on 16 vCPUs (AMD EPYC, Intel Xeon)."]}